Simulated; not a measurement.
{"formula": "Cs2Rb2HgSb2", "space_group": "R-3m", "property": "electric field gradients and quadrupole couplings", "method": {"name": "r²SCAN+rVV10", "program": "dft", "known_error": "These runs use's own PAW data, which differ from the ground state's."}, "notes": ["The gradients are for atoms at rest. Vzz is the tensor's principal value of largest size. A coupling is the size of eQVzz/h, for the isotope's tabulated quadrupole moment Q (Stone, IAEA, INDC(NDS)-0833, 2021).", "Spin–orbit coupling is left out, which can move the gradients at and beside Hg and Sb. In our tests it moved some heavy elements' by next to nothing, and Bi's in Bi₂Se₃ by over half.", "We haven't compared a gradient at Hg with measurement, so the known error doesn't cover it.", "The remaining notes are on the crystal's structure and ground state.", "Without spin–orbit coupling, a narrow gap in r²SCAN+rVV10 of a compound of Sb, Te, Hg or Tl can be too wide as well as too narrow."], "structure": {"cell": {"a": 6.261, "c": 31.573}, "sites": [["Cs", "6c", 0, 0, 0.205], ["Rb", "6c", 0, 0, 0.3782], ["Hg", "3a", 0, 0, 0], ["Sb", "6c", 0, 0, 0.0841]], "relaxed_in": "r²SCAN+rVV10", "starting_structure": "a calculated one from the Open Quantum Materials Database"}, "values": {"sites": {"Cs": {"Vzz_1e21_V_per_m2": 0.99, "asymmetry": 0.0, "isotope": "133Cs", "quadrupole_coupling_size_MHz": 0.082, "highest_NQR_line_MHz": 0.018}, "Rb": {"Vzz_1e21_V_per_m2": 5.44, "asymmetry": 0.0, "isotope": "87Rb", "quadrupole_coupling_size_MHz": 17.6, "highest_NQR_line_MHz": 8.79}, "Hg": {"Vzz_1e21_V_per_m2": -64.7, "asymmetry": 0.0, "Vzz_axis": "along c (towards a neighbouring Sb)", "isotope": "201Hg", "quadrupole_coupling_size_MHz": 605, "highest_NQR_line_MHz": 303}, "Sb": {"Vzz_1e21_V_per_m2": 22.7, "asymmetry": 0.0, "isotope": "121Sb", "quadrupole_coupling_size_MHz": 298, "highest_NQR_line_MHz": 89.3}}}, "ground_state": {"method": "r²SCAN+rVV10", "program": "dft", "energy_above_hull_meV_per_atom": 5, "magnetic_order": "none"}, "run_times": {"this_property": ["r²SCAN+rVV10 single point with electric field gradients (7 atoms, 108 k-points): 26 s on 4 vCPUs (Intel Xeon)."]}}